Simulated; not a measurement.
{"formula": "RbFeSeS", "space_group": "Immm", "property": "relaxed structure and formation energy", "method": {"name": "r²SCAN+rVV10", "program": "dft"}, "notes": ["A learned potential took the relaxation's first steps, and DFT finished it. No distortion of lower symmetry was looked for, except any that an order of spins or orbitals brings, so the crystal may be unstable against one.", "The hull is built from a list of measured and predicted phases of these elements, in the same method. Most of those were relaxed by a learned potential and then loosely by DFT, which in a few left the potential's cell as it was.", "In our tests the cohesive energies of 22 transition metals missed by 0.4 eV per atom on average, and a compound carries its elements' errors in proportion.", "Our list of phases has no other structure of this formula, so none was compared.", "Without a U, the gap in r²SCAN+rVV10 of a compound with moments on an open d shell can be several times too narrow.", "r²SCAN+rVV10 can choose the wrong magnetic order, or give one to a crystal that really has none."], "structure": {"cell": {"a": 5.487, "b": 6.958, "c": 11.582}, "sites": [["Rb", "4i", 0, 0, 0.3353], ["Fe", "4e", 0.2436, 0, 0], ["Se", "4j", 0.5, 0, 0.1643], ["S", "4g", 0, 0.2534, 0]], "relaxed_in": "r²SCAN+rVV10", "before_relaxation": {"source": "a calculated one from the Open Quantum Materials Database", "space_group": "Immm", "cell": {"a": 5.499, "b": 6.955, "c": 11.908}, "sites": [["Rb", "4i", 0, 0, 0.3273], ["Fe", "4e", 0.2391, 0, 0], ["Se", "4j", 0.5, 0, 0.1552], ["S", "4g", 0, 0.2496, 0]]}}, "values": {"formation_energy_eV_per_atom": -0.974, "energy_above_hull_meV_per_atom": 20, "cohesive_energy_eV_per_atom": 3.86, "band_gap_eV": 1.27, "gap_is_direct": false, "least_direct_gap_eV": 1.42, "density_g_per_cm3": 3.79, "volume_Å3_per_atom": 27.64, "magnetic_order": "antiferromagnetic", "kind_of_order_is_decided_in_this_method": true, "net_moment_μB_per_formula_unit": 0.0, "dimensions_of_bonding": 3, "is_polar": false, "nearest_neighbours_Å": {"Fe–S": 2.21, "Fe–Se": 2.37, "Rb–Se": 3.38}, "neighbours": {"Rb": "4 Se (2 at 3.38 and 2 at 3.48 Å) and 4 S at 3.76 Å [2 more S at 4.27 Å]", "Fe": "2 S at 2.21 Å, 2 Se at 2.37 Å and 2 Fe at 2.67 and 2.81 Å [FeS₂Se₂ tetrahedron]", "Se": "2 Fe at 2.37 Å (73° apart) and 4 Rb (2 at 3.38 and 2 at 3.48 Å)", "S": "2 Fe at 2.21 Å (74° apart) and 4 Rb at 3.76 Å"}, "shortest_distances_of_other_pairs_Å": {"Rb–Rb": 3.81}, "lowest_mixture_of_other_formulas": [{"formula": "RbFeS2", "space_group": "C2/c", "share_of_atoms": 0.5, "formation_energy_eV_per_atom": -1.054, "structure_is_from": "the Materials Project"}, {"formula": "RbFeSe2", "space_group": "C2/c", "share_of_atoms": 0.5, "formation_energy_eV_per_atom": -0.933, "structure_is_from": "the Materials Project"}], "energy_above_that_mixture_meV_per_atom": 20}, "notes_on_the_results": {"notes": ["Through its 2 Se and 2 S, Fe shares edges with 2 Fe. That count leaves out Rb.", "The formation energy is relative to bcc Rb, ferromagnetic bcc Fe, trigonal Se and orthorhombic S₈.", "The band gap is indirect, from the zone-boundary point k = (0.5, 0, 0.5) to Γ. The least direct gap lies at a point near k = (0.44, 0, 0). Here k is in the reciprocal axes of the conventional cell."], "on_the_method": {"known_error": "On compounds with a large volume per atom in our tests, it missed measured formation enthalpies by 0.06 eV per atom and volumes by 1.7% on average. Its competing phases and elements may have used any of our builds. Put on one zero, their energies agreed within 0.13 meV per atom in nine of ten, but about one magnetic run in fifty ended in another state."}}, "run_times": {"relaxation_and_ground_state": ["The learned potential PET-OMat, first guess at the structure, which DFT may not use (8 atoms): 6 s on 4 vCPUs (AMD EPYC).", "r²SCAN+rVV10 single point, 4 runs (8 atoms): from 17 s (240 k-points, light settings) to 25 s (48 k-points, spin-polarised) on 4 vCPUs (Intel Xeon), summing to 80 s.", "r²SCAN+rVV10 single point, 18 runs (spin-polarised): from 6 s (8 atoms, 240 k-points, light settings) to 50 s (32 atoms, 80 k-points, light settings) on 16 vCPUs (Intel Xeon), summing to 6.3 min.", "r²SCAN+rVV10 relaxation, 8 runs (spin-polarised): from 11 s (8 atoms, 48 k-points, 6 steps) to 2.4 min (16 atoms, 48 k-points, 11 steps) on 16 vCPUs (Intel Xeon), summing to 5.5 min.", "r²SCAN+rVV10 single point with band energies, 3 runs (8 atoms, 192 k-points, spin-polarised): from 13 s (bands at 16 k-points) to 23 s (bands at 65 k-points) on 16 vCPUs (Intel Xeon), summing to 50 s.", "Together these used 3.5 vCPU-hours."]}}